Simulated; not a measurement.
{"formula": "Li2Tl2PuS4", "space_group": "C2/m", "property": "refractive index and optical absorption", "method": {"name": "r²SCAN by independent particles, moved to HSE06's gap, without excitons, local fields, phonons or spin–orbit coupling", "program": "dft", "known_error": "We have no test on magnets, and in our tests on 54 other crystals with direct gaps over 1.2 eV, it missed the refractive index measured below the gap by 3% on average."}, "notes": ["Spin–orbit coupling, which is left out, splits a partly filled f shell, and may change the gap and this spectrum markedly.", "The onsets share the error of HSE06's gap. We have no test on such magnets, and in our tests on four magnetic dioxides of actinides HSE06 missed the measured gap by 0.3 eV on average.", "Coordinates of k are in the reciprocal axes of the conventional cell.", "The remaining notes are on the crystal's structure and ground state.", "A partly filled 5f shell has several states in r²SCAN, and a calculation can end in one that is up to 0.1 eV per atom above the lowest, with another gap and another ranking of the magnetic orders.", "r²SCAN puts the filled 5f levels of plutonium too high and the empty ones too low, so the real gap may be much wider than r²SCAN's.", "With spin–orbit coupling a gap in r²SCAN is usually too narrow, so it needn't be nearer the real one than the gap without.", "r²SCAN can choose the wrong magnetic order, or give one to a crystal that really has none."], "caution": "Some of these results are doubtful; see the notes after them.", "structure": {"cell": {"a": 14.76, "b": 4.098, "c": 7.407, "beta": 110.7}, "sites": [["Li", "4i", 0.3177, 0, 0.0124], ["Tl", "4i", 0.1399, 0, 0.5599], ["Pu", "2a", 0, 0, 0], ["S", "4i", 0.1957, 0, 0.1703], ["S", "4i", 0.4842, 0, 0.227]], "relaxed_in": "r²SCAN", "starting_structure": "a calculated one from the Alexandria database"}, "values": {"refractive_index_at_long_wavelengths": 2.63, "electronic_permittivity": 6.94, "refractive_index_at_589_nm": 3.03, "refractive_index_at_589_nm_by_polarisation": {"at 10° from c": 2.83, "along b": 3.16, "nearly perpendicular to the bc plane": 3.1}, "birefringence_at_long_wavelengths": 0.2, "birefringence_at_589_nm": 0.326, "abbe_number": null, "onset_of_direct_absorption_at_1_per_μm_eV": 1.83, "onset_above_band_gap_eV": 0.62, "onset_of_direct_absorption_at_10_per_μm_eV": 2.25, "direct_absorption_at_589_nm_per_μm": 9.5, "efficiency_of_an_ideal_solar_cell_0.5_μm_thick_by_direct_absorption_percent": 15.4}, "ground_state": {"method": "r²SCAN", "program": "dft", "energy_above_hull_meV_per_atom": 27, "magnetic_order": "ferromagnetic"}, "notes_on_the_results": {"notes": ["Every transition is moved up by 1.05 eV, which makes the least direct gap 1.83 eV, as in HSE06. The band gap in HSE06 is 1.21 eV, and without a phonon or the flip of a spin nothing is absorbed between the two.", "The transition across r²SCAN's least direct gap, at a point near k = (0.78, 0.11, 0.04), is weak: its Kane energy 2|p|²/m is 0.13 eV, as a mean over polarisations. The first transition at that point whose mean Kane energy is 1 eV or more lies 2.92 eV higher.", "Some polarisation reaches 1 per μm at 1.83 eV, and at 1.98 eV all of them do, a spread of 0.15 eV. The first polarisation lies along b and the last at 28° from c, 90° apart.", "Up to 9 eV, the mean ε₂, smoothed by 0.1 eV, has peaks of 3.7 at 2.4 eV and 9.3 at 6.1 eV.", "Light of 589 nm lies above the direct gap, so the index there is the real part of a complex one, which we haven't tested and which can change fast with the wavelength. The mean index doesn't rise from 656 nm to 486, where it is 3.14 and 2.84, so it has no Abbe number.", "Sunlight (AM1.5G) offers 39.4 mA/cm² above the band gap of 1.21 eV, of which a film 500 nm thick on a mirror, with no reflection at its front, absorbs 18.6 by direct transitions. With only the radiative loss of a perfect absorber with that gap, a film's efficiency would be 15.4%. That is as uncertain as the absorption near the edge.", "The shift exceeds the gap that it corrects, so the strength of the absorption near the edge is uncertain. Where that absorption is strong, the index is uncertain too, even at long wavelengths. In a magnet one shift for all transitions is crude, and those within an ion's own shell, which colour many such crystals, are missing. With Tl and Pu, spin–orbit coupling could lower the edge by anything from almost nothing to about 1.2 eV, and no value from this spectrum is corrected for that. If p, d or f levels of Tl and Pu form a band edge, spin–orbit coupling mixes them, which can brighten a weak or forbidden transition, though not one that parity forbids, and can shrink the spread between polarisations. r²SCAN misplaces the f levels of Pu, so the transitions from or to them are unreliable.", "The remaining notes are on the crystal's structure and ground state.", "The ground state's moments on plutonium are the spins alone, without the orbital moments that spin–orbit coupling brings. The real moments on plutonium, and their order, may be quite different, or they may vanish."]}, "run_times": {"this_property": ["HSE06 single point with band energies (9 atoms, 36 k-points, bands at 5 k-points, spin-polarised): 2.8 min on 16 vCPUs (Intel Xeon).", "PBEsol+U single point, with its SCF unconverged (9 atoms, 16 k-points, spin-polarised): 38 s on 4 vCPUs (Intel Xeon).", "PBEsol+U single point, 2 runs (9 atoms, 16 k-points, spin-polarised): 9 to 78 s each on 4 vCPUs (Intel Xeon).", "PBEsol+U search for the lowest filling of the orbitals (9 atoms, 16 k-points, spin-polarised, light settings): 1.9 min on 4 vCPUs (Intel Xeon).", "HSE06 single point with band energies, with its SCF unconverged, 2 runs (9 atoms, 36 k-points, bands at 6 k-points, spin-polarised): 35 to 59 s each on 16 vCPUs (Intel Xeon).", "r²SCAN single point with independent-particle optics, 2 runs (9 atoms, 240 k-points, spin-polarised): 58 s (1 k-point for the optics, 26 empty bands) and 3.7 min (52 empty bands, k·p interpolation between the k-points) on 16 vCPUs (Intel Xeon).", "Together these used 2.7 vCPU-hours."]}}